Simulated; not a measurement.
{"formula": "Na2InCrO4", "space_group": "P2/m", "property": "magnetocrystalline anisotropy and orbital moments", "method": {"name": "r²SCAN with spin–orbit coupling, in the projected form, by second variation", "program": "dft", "known_error": "On insulators with first-row d³ or high-spin d⁵ ions in our tests, it missed the measured anisotropy by up to 0.35 meV per magnetic atom. On eight of those in the DFT code, second variation missed by up to 0.13 meV, which was half of that crystal's measured value, and gave the wrong sign for one with a tiny anisotropy. r²SCAN has no unique form for spins that can tilt. On 60 random magnets with small cells, in the DFT code but with older PAW data and coarser k-meshes, the spin–orbit part in its multicollinear form, which we trust less, differed from the projected form's by a median of 21%, and had the other sign for 6. In the projected form, second variation came within 10% of self-consistent runs for 56 of the 58 of those that had both."}, "notes": ["Spin–orbit coupling is added to the collinear state by second variation. In r²SCAN the spin moments within atomic spheres are Cr ±2.49 μB. This calculation leaves out the U, so its moments and gap differ from the ground state's. Without spin–orbit coupling, and on a rough k-mesh, the gap is about 2.7 eV.", "The anisotropy is for 0 K, and includes the dipolar energy. We haven't tested the orbital moments against measurements.", "The remaining notes are on the crystal's structure and ground state.", "In our tests on oxides, the gap in r²SCAN with a U missed measured ones by 0.5 eV on average, and was about as often too wide as too narrow.", "r²SCAN+U can choose the wrong magnetic order, or give one to a crystal that really has none."], "caution": "Some of these results are doubtful; see the notes after them.", "structure": {"cell": {"a": 5.415, "b": 3.117, "c": 5.663, "beta": 108.69}, "sites": [["Na", "1a", 0, 0, 0], ["Na", "1e", 0.5, 0.5, 0], ["In", "1f", 0, 0.5, 0.5], ["Cr", "1g", 0.5, 0, 0.5], ["O", "2m", 0.2547, 0, 0.7097], ["O", "2n", 0.2831, 0.5, 0.2985]], "relaxed_in": "r²SCAN+U (U = 1 eV on Cr)", "starting_structure": "a calculated one from the Alexandria database"}, "values": {"anisotropy_constant_MJ_per_m3": 0.04, "anisotropy_energy_meV_per_magnetic_atom": 0.023, "easy_axis": "[0.62 0 1]", "hard_axis": "[3 0 −1]", "direction_is_clear_of_the_known_error": false, "orbital_moments_μB": {"spins along [0.62 0 1]": {"Cr": -0.025}, "spins along b": {"Cr": -0.023}}}, "ground_state": {"method": "r²SCAN+U", "program": "dft", "energy_above_hull_meV_per_atom": 42, "magnetic_order": "antiferromagnetic"}, "notes_on_the_results": {"notes": ["In the calculated order, spins are parallel out to 3.12 Å, and opposed in all of the Cr–Cr pairs at 5.41 Å and in all at 5.66 Å. The real crystal's pattern can be another.", "The easiest direction comes out as [0.62 0 1]. Spins along b cost 0.0227 meV per magnetic atom more, and along [3 0 −1], the hardest, 0.0457. The barrier between the first two is K = 0.040 MJ/m³. K is less than semilocal functionals usually miss by in an insulator, so which direction is easier isn't settled.", "In meV per magnetic atom, the energy along b less that along [0.62 0 1] is made of +0.071 from spin–orbit coupling in second variation and −0.048 from the dipolar fields between the atoms (without a sample's shape). Half the change in each element's spin–orbit energy is Na +0.000, In −0.001, Cr +0.070, O +0.002. That splits what two elements cause together equally between them, and would add up to the first part if second order were exact.", "Orbital moments are means over a site's atoms, projected on orthogonalised (Löwdin) atomic orbitals, in second variation, and positive where parallel to the atom's spin.", "The dipolar part is summed over the spin density of the run without spin–orbit coupling. It leaves out each atom's field on itself, taking an atom to be all the points that lie nearest to it. With touching spheres as the atoms, it would be −0.042 meV per magnetic atom, in place of −0.048.", "In its projected form, r²SCAN sees the spin density only along the direction that is being tested, so a tilt of the spins away from that direction has no exchange field.", "The finest k-mesh has 560 points, with a smearing of 0.05 eV. The directions are compared by their free energies at that smearing. The PAW data and the cutoff, of 594 eV, are the defaults of the DFT code."]}, "run_times": {"this_property": ["r²SCAN single point (16 atoms, 70 k-points, spin-polarised): 12 s on 4 vCPUs (Intel Xeon).", "NumPy and SciPy, dipolar sum over the spin density: 7 s on 4 vCPUs (Intel Xeon).", "r²SCAN single point with force-theorem magnetic anisotropy, continued from the converged state, 2 runs (16 atoms, 70 k-points, spin-polarised): 62 s and 3.5 min (560-point k-mesh for the non-self-consistent bands) on 4 vCPUs (Intel Xeon).", "Together these used 19 vCPU-minutes."]}}